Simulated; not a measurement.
{"formula": "LiZnCrF6", "space_group": "P-31c", "property": "magnetic ground state among collinear orders", "method": {"name": "r²SCAN+U (U = 1 eV on Cr)", "program": "dft", "known_error": "On oxides and halides with a U in our tests, it told rightly whether a magnet has a net moment or is an antiferromagnet in 158 of 184, missed measured ordered moments by 0.3 μB on average, and gave an order to 10 of 11 that really have none. Its competing phases and elements may have used any of our builds. Put on one zero, their energies agreed within 0.13 meV per atom in nine of ten, but about one magnetic run in fifty ended in another state."}, "notes": ["The moments are spins alone, and a site's is that within a sphere whose radius is about 0.4 of its atom's shortest bond.", "In our tests on five chlorides and bromides, the gap in r²SCAN with a U was up to 1.5 eV too narrow. We have tested no fluoride, whose gap may be several eV too narrow."], "caution": "Some of these results are doubtful; see the notes after them.", "structure": {"cell": {"a": 4.956, "c": 8.89}, "sites": [["Li", "2c", "1/3", "2/3", 0.25], ["Zn", "2b", 0, 0, 0], ["Cr", "2d", "2/3", "1/3", 0.25], ["F", "12i", 0.0115, 0.345, 0.6309]], "relaxed_in": "r²SCAN+U (U = 1 eV on Cr)", "starting_structure": "a guess, made by putting other elements into another crystal's structure, and relaxing or resizing it with learned potentials"}, "values": {"magnetic_order": "ferromagnetic", "kind_of_order_is_decided_in_this_method": false, "net_moment_μB_per_formula_unit": 3.0, "magnetisation_T": 0.37, "site_moments_μB": {"Cr": 2.41}, "list_of_orders": [{"order": "parallel spins", "energy_meV_per_magnetic_atom": 0}, {"order": "spins opposed in 2/3 of the Cr–Cr pairs at 4.96 Å and 1/3 at 5.29 Å", "energy_meV_per_magnetic_atom": 0.1}, {"order": "spins opposed in 2/3 of the Cr–Cr pairs at 4.96 Å and half at 5.29 Å", "energy_meV_per_magnetic_atom": 0.2}, {"order": "spins opposed in none of the Cr–Cr pairs at 4.96 Å and half at 5.29 Å", "energy_meV_per_magnetic_atom": 0.2}]}, "ground_state": {"method": "r²SCAN+U", "program": "dft", "energy_above_hull_meV_per_atom": 0}, "notes_on_the_results": {"notes": ["By their coarse meshes of k-points, the list's energies can be several meV off.", "The lowest orders that were compared lie within 1 meV per magnetic atom of each other, so in this method the crystal would order only below about 10 K, if at all, unless other pairs of spins couple more strongly.", "The magnetic order is undecided, since the lowest states are too close to rank with confidence. One of them has opposed spins and no net moment, and the values are for another.", "This is the lowest state found from seven collinear starts. The list's distances and energies, per Cr, are from rougher runs with fewer k-points, on the structure relaxed from parallel spins. With the full k-points, and relaxed only where that promised a gain, the best other state lies 0.1 meV per Cr higher. The gap depends on the order: in r²SCAN+U and on the same k-points, another state, with opposed spins and no net moment, has a gap that is 0.10 eV wider. In the rougher runs, an opposed order at +0.4 meV per Cr has a gap in r²SCAN+U that is 0.22 eV wider than parallel spins'. The list leaves out further states, from +0.3 up."]}}